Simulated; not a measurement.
{"material": "R-3m Ti₅Al₂C₃(0001) on I4/mmm WSi₂(110)", "family": "joints between two conductors", "design": {"substrate": "WSi2", "film": "Ti5Al2C3", "fit": 1}, "method": "One abrupt interface between two stoichiometric slabs in vacuum, at 0 K, with the film strained to the substrate. Indices are on the axes of each space group's standard setting. Each crystal was relaxed beforehand in r²SCAN+rVV10 in VASP. The learned potential PET-MAD ranked its faces and endings, and with D3 chose the arrangement, and but for magnetic metals and some other magnets set the film's thinning and inner displacements and each slab's far face, which DFT holds as they are. r²SCAN+rVV10 in our DFT code (PAW, 480 eV, dipole correction) relaxed up to 6 Å on each side of the interface, and the same atoms of each slab alone, for up to three pairs of endings. The values are those of the pair with the highest work of separation less the cost of its two cuts, which is the potential's less what the bare slabs gain in DFT.", "check_against_measurements": {"summary": "The works were compared with published values for 30 pairs. The 6 pairs of solid elements, whose values rest on estimated surface energies, were 0.27 J/m² off (root mean square), but the 24 of a metal on a carbide, nitride or boride, mostly measured as liquid drops and then raised by 28% (the median by which the solid metals' calculated surface energies exceed their liquids' measured surface tensions), were 1.3 J/m² too high on average, and their differences hardly beat predicting none (1.15 against 1.26 J/m²). The work functions of 41 faces, nearly all of elements, were 0.31 eV off, and 0.11 eV too low on average. Works between other compounds, and the distance, are unchecked. About a fifth of the library was added after this comparison: most of its magnets, ordered alloys and semimetals, every crystal of over 24 atoms, and those with Pr, Nd or a noble gas.", "properties": {"work of separation": {"bar": "missed, with an error in a change of 1.18 J/m², against a bar of 0.45 and 1.44 for predicting no change", "least_change_taken_as_resolved": "1.45 J/m²"}, "contact potential": {"bar": "missed, with an error in a change of 0.41 eV, against a bar of 0.30 and 0.82 for predicting no change", "least_change_taken_as_resolved": "0.45 eV"}}}, "warnings": ["Nothing tests how far the two crystals would react in time, or whether this interface could be grown. Other faces, endings or oxygen contents can give very different values."], "substrate": {"formula": "WSi2", "space_group": "I4/mmm", "lattice_lengths_A": [3.204, 3.204, 7.795], "face": "(110)", "cells_in_the_ending": 1, "outer_planes_before_relaxing": "WSi₂, WSi₂ at 2.3 Å", "on_the_relaxed_bare_face": "each element's outermost atom lies at a depth of 0.0 Å for Si and 0.1 Å for W", "bare_work_function_eV": 4.33}, "film": {"formula": "Ti5Al2C3", "space_group": "R-3m", "lattice_lengths_A": [3.061, 3.061, 48.44], "face": "(0001)", "cells_in_the_ending": 1, "outer_planes_before_relaxing": "Ti, C at 1.1 Å, Ti at 2.4 Å", "on_the_relaxed_bare_face": "each element's outermost atom lies at a depth of 0.0 Å for Ti, 1.1 Å for C and 7.1 Å for Al", "note": "The lattice lengths are the unstrained crystal's, and the bare levels the strained film's.", "bare_work_function_eV": 4.86}, "fit": "9 cells of Ti₅Al₂C₃(0001) on 4 of WSi₂(110), with [11-20] along [1-11], in 70.6 Å² and 162 atoms; the film is strained by −1.3% and −2.0% in the plane and +1.0% along its normal", "values": {"work_of_separation_J_per_m2": 5.03, "shortest_distance_across_A": 2.53, "contact_potential_eV": 0.53}, "standard_errors": {}, "definitions": {"work_of_separation_J_per_m2": "The energy to part the interface into two relaxed slabs, with the film still strained.", "shortest_distance_across_A": "The shortest distance between an atom of the substrate and one of the film.", "contact_potential_eV": "The film's work function less the substrate's, on the bare faces that join."}, "search": ["the learned potential PET-MAD, with D3's dispersion, relaxed 30 placings of 3 pairs of endings, and has a work of separation of 5.24 J/m² for this one", "WSi₂ ends, before relaxing and in one cell of its face, in WSi₂, WSi₂ at 2.3 Å", "Ti₅Al₂C₃ ends, before relaxing and in one cell of its face, in Ti, C at 1.1 Å, Ti at 2.4 Å"], "other_endings": [], "bonding": "shortest distance across 2.53 Å (Ti–Si, the film's atom first); contacts within 1.17 times their covalent radii and 0.7 Å of both atoms' shortest: Ti–Si 19.8 per nm² at 2.53–2.73 Å, Ti–W 9.9 per nm² at 2.58–2.91 Å", "structure": {"cell_A": [[9.016, 0.0, 0.0], [-4.463, 7.834, 0.0], [0.0, 0.0, 40.96]], "symbols": "W Si Si W Si Si W Si Si W Si Si W Si Si W Si Si W Si Si W Si Si W Si Si W Si Si W Si Si W Si Si W Si Si W Si Si W Si Si W Si Si W Si Si W Si Si W Si Si W Si Si W Si Si W Si Si W Si Si W Si Si Al Ti C Ti Al Ti C Ti C Ti Al Ti C Ti Al Ti C Ti C Ti Al Ti C Ti Al Ti C Ti C Ti Al Ti C Ti Al Ti C Ti C Ti Al Ti C Ti Al Ti C Ti C Ti Al Ti C Ti Al Ti C Ti C Ti Al Ti C Ti Al Ti C Ti C Ti Al Ti C Ti Al Ti C Ti C Ti Al Ti C Ti Al Ti C Ti C Ti", "substrate_atoms": 72, "positions_from_the_learned_potential_A": [[1.14, 1.96, 6.83], [-1.13, 3.28, 6.67], [3.41, 0.64, 6.67], [4.51, 0.0, 9.03], [2.26, 1.31, 8.96], [0.02, 2.61, 8.95], [1.14, 1.96, 11.23], [-1.12, 3.27, 11.23], [3.39, 0.65, 11.23], [4.51, 0.0, 13.48], [2.25, 1.31, 13.47], [0.01, 2.61, 13.47], [1.12, 1.96, 15.7], [-1.11, 3.27, 15.78], [3.4, 0.64, 15.69], [4.54, 7.82, 17.92], [2.27, 1.3, 17.76], [0.05, 2.57, 18.08], [-1.09, 5.88, 6.83], [-3.37, 7.2, 6.67], [1.18, 4.56, 6.67], [2.28, 3.92, 9.03], [0.03, 5.22, 8.96], [-2.21, 6.53, 8.95], [-1.09, 5.88, 11.23], [-3.35, 7.19, 11.23], [1.16, 4.57, 11.23], [2.28, 3.91, 13.48], [0.02, 5.22, 13.48], [-2.21, 6.52, 13.48], [-1.09, 5.88, 15.73], [-3.34, 7.17, 15.75], [1.15, 4.56, 15.75], [-2.22, 3.93, 17.95], [0.05, 5.25, 18.07], [-2.19, 6.58, 18.09], [5.65, 1.96, 6.83], [3.37, 3.28, 6.67], [7.92, 0.64, 6.67], [0.0, 0.0, 9.03], [6.77, 1.31, 8.96], [4.52, 2.61, 8.95], [5.65, 1.96, 11.23], [3.39, 3.27, 11.23], [7.9, 0.65, 11.23], [4.55, 7.83, 13.48], [6.76, 1.31, 13.48], [4.53, 2.61, 13.48], [5.65, 1.96, 15.74], [3.4, 3.26, 15.75], [7.89, 0.65, 15.75], [0.06, 7.82, 17.9], [6.74, 1.29, 18.08], [4.51, 2.56, 18.09], [3.42, 5.88, 6.83], [1.14, 7.2, 6.67], [5.69, 4.56, 6.67], [-2.23, 3.92, 9.03], [4.54, 5.22, 8.96], [2.29, 6.53, 8.95], [3.42, 5.88, 11.23], [1.16, 7.19, 11.23], [5.67, 4.57, 11.23], [6.78, 3.91, 13.49], [4.54, 5.22, 13.47], [2.3, 6.52, 13.47], [3.43, 5.86, 15.69], [1.16, 7.19, 15.68], [5.67, 4.57, 15.78], [2.28, 3.92, 17.92], [4.51, 5.22, 18.08], [2.29, 6.53, 17.76], [2.25, 2.97, 34.29], [2.26, 4.71, 32.04], [3.76, 3.84, 30.87], [2.25, 2.97, 29.71], [2.26, 4.71, 27.45], [2.25, 2.97, 25.16], [3.75, 3.84, 24.06], [2.26, 4.71, 22.73], [2.24, 2.96, 21.42], [3.77, 3.85, 20.33], [5.25, 2.97, 34.29], [5.26, 4.71, 32.04], [6.76, 3.84, 30.87], [5.25, 2.97, 29.71], [5.26, 4.71, 27.45], [5.25, 2.97, 25.16], [6.76, 3.84, 24.07], [5.24, 4.72, 22.78], [5.23, 2.96, 21.51], [6.75, 3.83, 20.54], [-0.76, 2.97, 34.29], [-0.75, 4.71, 32.04], [0.75, 3.84, 30.87], [-0.76, 2.97, 29.71], [-0.75, 4.71, 27.45], [-0.76, 2.97, 25.16], [0.76, 3.84, 24.06], [-0.73, 4.72, 22.78], [-0.74, 2.96, 21.5], [0.72, 3.85, 20.33], [3.74, 0.36, 34.29], [3.74, 2.1, 32.04], [5.24, 1.23, 30.87], [3.74, 0.36, 29.71], [3.75, 2.1, 27.45], [3.74, 0.36, 25.16], [5.24, 1.22, 24.06], [3.73, 2.1, 22.75], [3.72, 0.37, 21.43], [5.24, 1.24, 20.35], [6.74, 0.36, 34.29], [6.75, 2.1, 32.04], [8.25, 1.23, 30.87], [6.74, 0.36, 29.71], [6.75, 2.1, 27.45], [6.74, 0.36, 25.16], [8.25, 1.22, 24.06], [6.75, 2.08, 22.78], [6.75, 0.35, 21.42], [8.25, 1.26, 20.33], [0.73, 0.36, 34.29], [0.74, 2.1, 32.04], [2.24, 1.23, 30.87], [0.73, 0.36, 29.71], [0.74, 2.1, 27.45], [0.73, 0.36, 25.16], [2.24, 1.23, 24.06], [0.75, 2.1, 22.75], [0.74, 0.37, 21.42], [2.23, 1.23, 20.25], [0.76, 5.58, 34.29], [0.77, 7.32, 32.04], [2.27, 6.45, 30.87], [0.76, 5.58, 29.71], [0.77, 7.32, 27.45], [0.76, 5.58, 25.16], [2.27, 6.45, 24.05], [0.77, 7.32, 22.74], [0.77, 5.59, 21.43], [2.27, 6.44, 20.26], [3.77, 5.58, 34.29], [3.77, 7.32, 32.04], [5.27, 6.45, 30.87], [3.77, 5.58, 29.71], [3.78, 7.32, 27.45], [3.77, 5.58, 25.16], [5.27, 6.46, 24.06], [3.78, 7.32, 22.73], [3.76, 5.59, 21.43], [5.29, 6.44, 20.32], [-2.25, 5.58, 34.29], [-2.24, 7.32, 32.04], [-0.74, 6.45, 30.87], [-2.24, 5.58, 29.71], [-2.23, 7.32, 27.45], [-2.24, 5.58, 25.16], [-0.74, 6.46, 24.06], [-2.24, 7.34, 22.75], [-2.25, 5.6, 21.5], [-0.75, 6.44, 20.34]], "relaxed_positions_A": [[1.14, 1.96, 6.83], [-1.13, 3.28, 6.67], [3.41, 0.64, 6.67], [4.51, 0.0, 9.03], [2.26, 1.31, 8.96], [0.02, 2.61, 8.95], [1.14, 1.96, 11.23], [-1.12, 3.27, 11.23], [3.39, 0.65, 11.23], [4.51, -0.0, 13.48], [2.25, 1.31, 13.49], [0.01, 2.61, 13.49], [1.12, 1.96, 15.72], [-1.11, 3.26, 15.82], [3.4, 0.64, 15.73], [4.54, 7.82, 17.97], [2.26, 1.3, 17.82], [0.06, 2.57, 18.15], [-1.09, 5.88, 6.83], [-3.37, 7.2, 6.67], [1.18, 4.56, 6.67], [2.28, 3.92, 9.03], [0.03, 5.22, 8.96], [-2.21, 6.53, 8.95], [-1.09, 5.88, 11.23], [-3.35, 7.19, 11.23], [1.16, 4.57, 11.23], [2.28, 3.91, 13.49], [0.02, 5.22, 13.51], [-2.21, 6.52, 13.51], [-1.1, 5.87, 15.75], [-3.34, 7.17, 15.79], [1.15, 4.56, 15.79], [-2.24, 3.91, 18.0], [0.03, 5.25, 18.14], [-2.19, 6.58, 18.16], [5.65, 1.96, 6.83], [3.37, 3.28, 6.67], [7.92, 0.64, 6.67], [0.0, 0.0, 9.03], [6.77, 1.31, 8.96], [4.52, 2.61, 8.95], [5.65, 1.96, 11.23], [3.39, 3.27, 11.23], [7.9, 0.65, 11.23], [4.55, 7.83, 13.49], [6.76, 1.31, 13.51], [4.53, 2.61, 13.51], [5.64, 1.95, 15.75], [3.4, 3.26, 15.78], [7.89, 0.65, 15.79], [0.05, 7.82, 17.95], [6.74, 1.28, 18.14], [4.48, 2.55, 18.16], [3.42, 5.88, 6.83], [1.14, 7.2, 6.67], [5.69, 4.56, 6.67], [-2.23, 3.92, 9.03], [4.54, 5.22, 8.96], [2.29, 6.53, 8.95], [3.42, 5.88, 11.23], [1.16, 7.19, 11.23], [5.67, 4.57, 11.23], [6.78, 3.91, 13.5], [4.54, 5.22, 13.49], [2.3, 6.52, 13.49], [3.43, 5.86, 15.72], [1.15, 7.19, 15.73], [5.66, 4.56, 15.82], [2.27, 3.92, 17.97], [4.51, 5.23, 18.12], [2.28, 6.53, 17.82], [2.27, 3.03, 34.34], [2.28, 4.77, 32.1], [3.78, 3.9, 30.92], [2.27, 3.02, 29.77], [2.28, 4.77, 27.51], [2.27, 3.02, 25.21], [3.77, 3.89, 24.11], [2.28, 4.77, 22.79], [2.27, 3.02, 21.5], [3.8, 3.9, 20.4], [5.27, 3.03, 34.34], [5.28, 4.77, 32.1], [6.78, 3.9, 30.92], [5.27, 3.02, 29.77], [5.28, 4.77, 27.51], [5.27, 3.02, 25.21], [6.78, 3.9, 24.13], [5.27, 4.78, 22.84], [5.27, 3.03, 21.58], [6.78, 3.9, 20.57], [-0.74, 3.03, 34.34], [-0.73, 4.77, 32.1], [0.77, 3.9, 30.92], [-0.74, 3.02, 29.77], [-0.73, 4.77, 27.51], [-0.74, 3.02, 25.21], [0.77, 3.89, 24.12], [-0.71, 4.78, 22.84], [-0.74, 3.03, 21.58], [0.75, 3.9, 20.4], [3.76, 0.41, 34.34], [3.76, 2.15, 32.1], [5.26, 1.28, 30.92], [3.76, 0.41, 29.77], [3.77, 2.15, 27.51], [3.76, 0.41, 25.21], [5.26, 1.28, 24.11], [3.75, 2.15, 22.81], [3.75, 0.42, 21.51], [5.26, 1.3, 20.42], [6.76, 0.41, 34.34], [6.77, 2.15, 32.1], [8.27, 1.28, 30.92], [6.76, 0.41, 29.77], [6.77, 2.15, 27.51], [6.76, 0.41, 25.21], [8.27, 1.28, 24.12], [6.77, 2.14, 22.84], [6.76, 0.41, 21.5], [8.26, 1.31, 20.4], [0.75, 0.41, 34.34], [0.76, 2.15, 32.1], [2.26, 1.28, 30.92], [0.75, 0.41, 29.77], [0.76, 2.15, 27.51], [0.75, 0.41, 25.21], [2.26, 1.28, 24.12], [0.77, 2.15, 22.8], [0.75, 0.42, 21.5], [2.25, 1.29, 20.34], [0.78, 5.64, 34.34], [0.79, 7.38, 32.1], [2.29, 6.51, 30.92], [0.78, 5.64, 29.77], [0.79, 7.38, 27.51], [0.78, 5.64, 25.21], [2.29, 6.51, 24.11], [0.79, 7.38, 22.8], [0.78, 5.64, 21.5], [2.28, 6.51, 20.35], [3.79, 5.64, 34.34], [3.79, 7.38, 32.1], [5.29, 6.51, 30.92], [3.79, 5.64, 29.77], [3.8, 7.38, 27.51], [3.79, 5.64, 25.21], [5.29, 6.51, 24.11], [3.79, 7.38, 22.79], [3.78, 5.64, 21.49], [5.31, 6.49, 20.4], [-2.22, 5.64, 34.34], [-2.22, 7.38, 32.1], [-0.72, 6.51, 30.92], [-2.22, 5.64, 29.77], [-2.21, 7.38, 27.51], [-2.22, 5.64, 25.21], [-0.72, 6.51, 24.12], [-2.22, 7.39, 22.81], [-2.23, 5.64, 21.58], [-0.73, 6.5, 20.43]], "largest_force_eV_per_A": 0.021}, "run_times": ["structure search with the learned potential PET-MAD and D3 (162 atoms): 181 s on 16 vCPUs (AMD EPYC).", "r²SCAN+rVV10 relaxation of a slab in our DFT code, 3 runs (72 to 162 atoms): 77 to 400 s each on 16 vCPUs (AMD EPYC).", "r²SCAN+rVV10 single point of a slab in our DFT code, 3 runs (72 to 162 atoms): 63 to 243 s each on 16 vCPUs (AMD EPYC)."]}